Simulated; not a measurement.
{"step": "IrCl(CO)3* → Ir(CO)3* + Cl*", "covered_by": "Al*, 4 in the cell, or 3.9 a nm²", "face": "IrAl(110)", "about": "Part of a network of reactions for the thermal atomic layer deposition of IrAl on itself. The slab was cut from the crystal at rev-vdW-DF2's lattice (a = 3.006 Å), and is 6.5 Å thick, with its lowest 50% of atoms held and Al and Ir outermost. In rev-vdW-DF2 it had the lowest surface energy, by only 1 to 3%, of 8 endings of 5 low-index faces that aren't polar, each in its smallest cell, at chemical potentials midway between those of the film's equilibria with its two neighbouring solids. In rev-vdW-DF2's tests of this slab with Cl, CO and an adatom, a finer k-mesh than the energies' moved an energy of adsorption by up to 0.04 eV (2.2%), a wider cell (where the site was the same) by 0.02 eV (1.0%), and more held layers by 0.08 eV (4.1%), where the percentages are of those energies' mean size.", "method": "Plane-wave PAW DFT in our DFT code. rev-vdW-DF2 made the structures and vibrations, from starts that learned potentials proposed, and r²SCAN+rVV10, optB88-vdW and RPBE are single points on those structures. optB88-vdW is close kin to rev-vdW-DF2, so their agreement shows little. RPBE has no dispersion, so it binds large fragments too weakly, to the slab and to each other. A star marks what is adsorbed. Energies are electronic, with no zero-point energy unless they say so. PET-MAD ran with D3 dispersion. The slab is Al32Ir32, with its lowest 32 atoms held, in a cell of 1.02 nm² by 27.5 Å, with a dipole correction. Its k-mesh is 2×2 shifted for structures and 3×3 for energies, which are extrapolated from a Gaussian smearing of 0.2 eV. Each energy had a search for lower electronic states. rev-vdW-DF2's also tested for a magnet, and the other methods have spin only where it found one. In a bond or a structure the slab's atoms are marked (s) and the layer's (l), and z is from the slab's highest atom under the layer alone. Atoms count as bonded within 1.22 times the sum of their covalent radii plus 0.1 Å, and hollows of different stacking aren't told apart. Wavenumbers are with the slab held still, so by the reduced mass the stretch of a bond to one of its atoms is too low, by up to about half where that atom is much the lighter. The layer is held still too, so the stretch of a heavy atom's bond to one of its light atoms can be several times too low. The layer serves as the surface. Its atoms stay near their places in the lowest arrangement found in which all touch the slab, and none of the slab's moves by over about 1.8 Å. Each energy is taken against that layer alone. Whatever the equation names is added to the whole layer. Whether such a layer would form, or last at a process's temperature, isn't tested here. Each reactant and product is at its lowest found, in a cell of its own with the whole layer.", "the_layer_alone_in_rev-vdW-DF2": {"copies_by_their_bonds": {"Al to 2 Al and 2 Ir": 4}}, "search": "The learned potential PET-MAD began 18 scans and 40 guesses with the bonds half made, and refined the lowest. DFT tried 1 of its lowest paths, and a lower one may exist. Moves between sites are taken to be faster than the step.", "known_errors": ["Against 15 barriers of small molecules on Ru, Rh, Ir and NiAl, derived from measurements (three are those of functionals that match molecular beams, one of them RPBE), the mean absolute error was 0.41 eV (46% of the mean size) in rev-vdW-DF2, 0.50 (55%) in r²SCAN+rVV10, 0.35 (39%) in optB88-vdW and 0.16 (18%) in RPBE. On average rev-vdW-DF2 put the 7 from the gas 0.56 eV (77%) too low, the 5 splittings on the surface 0.29 eV (31%) too low and the 3 recombinations 0.28 eV (22%) too high. In rev-vdW-DF2, 29 differences between them of over 0.2 eV (0.87 on average) were 58% off, and 86% had the right sign. So rev-vdW-DF2 missed our pass mark (0.2 eV and 25%, with differences under 50% off and 85% right in sign). RPBE met it. Trends between faces are barely tested. No measured case had a halogen, a precursor or a large ligand, or was on Mo or a silicide.", "In all 26 whole reactions that were checked against tabulated enthalpies (of metal halides, carbonyls and RuO₄), all four methods put the way from the gaseous precursor to the film too far uphill, by a mean 1.6 to 1.9 eV a molecule (47% to 57% of the mean size). Their spread doesn't show this error, and how it's shared among the steps is unknown.", "That check is of clean faces. Among spectators only two values were checked, water's binding among O on Ru and CO's barrier to burning among O on Rh (with 0.44 of a layer, against the measured 0.5), and the mean absolute error was 0.18 eV (20% of the mean size) in rev-vdW-DF2, 0.33 (37%) in r²SCAN+rVV10, 0.18 (21%) in optB88-vdW and 0.27 (30%) in RPBE. These are too few for a pass.", "A lower arrangement may exist. A fragment that is no step's reactant has seldom had such a start.", "Of 161 random states and tops on covered faces, a search twice as long from another seed found one lower by over 0.1 eV for 29 (18%), by 1.12 eV at most, and only a higher one for 25. It found one for 1 of the 2 that had none.", "In 14 random cases with no spin in the narrower cells, VASP's r²SCAN+rVV10 gave the saddles' heights over their two ends within 0.008 eV of this program's on average (1.0% of their mean size), and 0.04 eV at worst."], "outcome": "On the lowest proposed path DFT couldn't converge this step's saddle, so the barrier is only an estimate, which may be too high or too low. The top is no stationary point: DFT relaxed it with its reacting coordinates held where PET-MAD's path was highest, and with springs on any other bond within the adsorbate that was about to part. ", "in_rev-vdW-DF2": {"apart": {"IrCl(CO)3*": "Ir to 2 Al; Cl to 1 Al"}, "at_the_top": {"bonds_to_the_slab_Å": {"Ir1–Al(s)": [2.52], "Ir1–Ir(s)": [2.74], "Ir1–Al(l)": [3.05], "C2–Ir(s)": [2.02], "C2–Al(l)": [2.35], "O3–Al(l)": [1.82], "C6–Al(l)": [2.04], "C6–Ir(s)": [2.13], "C6–Al(s)": [2.54], "O7–Al(s)": [1.92], "Cl8–Al(l)": [2.37, 2.5]}, "own_bonds_Å": {"Ir1–C2": 1.92, "C2–O3": 1.31, "Ir1–C4": 1.87, "C4–O5": 1.16, "Ir1–C6": 2.1, "C6–O7": 1.31}, "bader_charge_e": -3.25, "bader_charges_e": {"Ir1": 0.03, "C2": 0.42, "O3": -1.31, "C4": 0.93, "O5": -1.1, "C6": -0.09, "O7": -1.27, "Cl8": -0.86}, "work_function_eV": {"the_layer_alone": 4.16, "with_it": 4.5}, "wavenumbers_cm-1": "36 56 64 82 98 103 115 127 186 240 335 376 384 415 456 482 492 519 535 564 768 1193 1210 1986", "structure_Å": "Ir1 0.00 0.00 2.09; C2 1.63 1.00 1.88; O3 2.20 1.67 2.84; C4 -0.43 0.69 3.78; O5 -0.74 1.08 4.82; C6 1.00 -1.84 1.91; O7 2.27 -1.93 2.22; Cl8 -2.42 -1.77 3.22; Al(s) -0.51 0.98 -0.18; Ir(s) 0.49 -1.51 -0.14; Al(l) -0.69 -2.97 1.87; Ir(s) 2.25 0.87 -0.04; Al(l) 3.46 2.46 1.80; Al(s) 3.13 -1.62 0.53; Al(l) -3.74 -0.52 1.69"}}, "notes": ["On the clean face's lowest proposed path DFT found no saddle, as it only falls towards the products, so there is no top to compare.", "Where a top lies below the reactants or the products, the barrier is only the rise to the higher of those."], "doubts": ["Some of these results are doubtful; see the notes after them."], "notes_on_the_results": {"doubts": ["In rev-vdW-DF2 4 of 6 starts of IrCl(CO)3* didn't stay as they were. The lowest of those became Ir(CO)3* + Cl*, 1.63 eV below the given state, which may be short-lived.", "On PET-MAD 81 of 112 starts of IrCl(CO)3* broke up, so it may split as it lands. Its state is only the lowest that stayed whole.", "In rev-vdW-DF2 4 of 5 starts of IrCl(CO)3* on the clean face didn't stay as they were. The lowest of those became Ir(CO)3* + Cl*, 0.40 eV below the given state, which may be short-lived.", "On PET-MAD 47 of 112 starts of IrCl(CO)3* on the clean face broke up, so it may split as it lands. Its state is only the lowest that stayed whole."]}, "run_times": ["a search for a fragment's layers with the learned potential PET-MAD (84 atoms): 885 s on 16 vCPUs (AMD EPYC).", "anneals by molecular dynamics, and relaxations with a learned potential, and not DFT (68 atoms): 103 s on one shared H100.", "relaxations with a learned potential, and not DFT (68 atoms): 1 s on one shared H100.", "rev-vdW-DF2 relaxation of a slab in our DFT code, 5 runs (68 atoms): 38 to 53 s each on 16 vCPUs (AMD EPYC, Intel Xeon).", "rev-vdW-DF2 single point on a slab in our DFT code, with a search for lower electronic states, 4 runs (68 to 76 atoms): 19 to 231 s each on 16 vCPUs (AMD EPYC).", "a search for a fragment's poses with the learned potential PET-MAD (76 atoms): 1,668 s on 16 vCPUs (Intel Xeon).", "a search for a step's saddles with the learned potential PET-MAD (76 atoms): 766 s on 16 vCPUs (AMD EPYC).", "rev-vdW-DF2 search for a saddle and its ends in our DFT code, with the learned potential PET-MAD choosing the steps (76 atoms): 2,658 s on 16 vCPUs (Intel Xeon).", "r²SCAN+rVV10 single point on a slab in our DFT code, with a search for lower electronic states, 2 runs (68 to 76 atoms): 208 to 210 s each on 16 vCPUs (Intel Xeon).", "optB88-vdW single point on a slab in our DFT code, with a search for lower electronic states, 2 runs (68 to 76 atoms): 30 to 45 s each on 16 vCPUs (AMD EPYC).", "RPBE single point on a slab in our DFT code, with a search for lower electronic states, 2 runs (68 to 76 atoms): 29 to 40 s each on 16 vCPUs (AMD EPYC, Intel Xeon).", "rev-vdW-DF2 force constants of an adsorbate by finite differences in our DFT code, 2 runs (76 atoms): 478 to 912 s each on 16 vCPUs (Intel Xeon)."]}